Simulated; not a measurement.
{"fragment": "AlH(CH3)", "formula": "AlCH4", "covered_by": "Ta*, 25 in the cell, or 17.9 a nm²", "face": "Al₃Ta(110)", "about": "Part of a network of reactions for the thermal atomic layer deposition of Al3Ta on itself. The slab was cut from the crystal at rev-vdW-DF2's lattice (a = 3.846, c = 8.550 Å), and is 8.1 Å thick, with its lowest 57% of atoms held and Al outermost. In rev-vdW-DF2 it had the lowest surface energy of 23 endings of 9 low-index faces that aren't polar, each in its smallest cell, at chemical potentials midway between those of the film's equilibria with its two neighbouring solids. In rev-vdW-DF2's tests of this slab with Cl, CO and an adatom, a finer k-mesh than the energies' moved an energy of adsorption by up to 0.01 eV (0.7%), a wider cell (where the site was the same) by 0.01 eV (0.6%), and more held layers by 0.04 eV (2.3%), where the percentages are of those energies' mean size.", "method": "Plane-wave PAW DFT in our DFT code. rev-vdW-DF2 made the structures and vibrations, from starts that learned potentials proposed, and r²SCAN+rVV10, optB88-vdW and RPBE are single points on those structures. optB88-vdW is close kin to rev-vdW-DF2, so their agreement shows little. RPBE has no dispersion, so it binds large fragments too weakly, to the slab and to each other. A star marks what is adsorbed. Energies are electronic, with no zero-point energy unless they say so. PET-MAD ran with D3 dispersion. The slab is Al66Ta18, with its lowest 48 atoms held, in a cell of 1.40 nm² by 27.5 Å, with a dipole correction. Its k-mesh is 2×2 shifted for structures and 3×3 for energies, which are extrapolated from a Gaussian smearing of 0.2 eV. Each energy had a search for lower electronic states. rev-vdW-DF2's also tested for a magnet, and the other methods have spin only where it found one. In a bond or a structure the slab's atoms are marked (s) and the layer's (l), and z is from the slab's highest atom under the layer alone. Atoms count as bonded within 1.22 times the sum of their covalent radii plus 0.1 Å, and hollows of different stacking aren't told apart. Wavenumbers are with the slab held still, so by the reduced mass the stretch of a bond to one of its atoms is too low, by up to about half where that atom is much the lighter. The layer is held still too, so the stretch of a heavy atom's bond to one of its light atoms can be several times too low. The layer serves as the surface. Its atoms stay near their places in the lowest arrangement found in which all touch the slab, and none of the slab's moves by over about 1.8 Å. Each energy is taken against that layer alone. Whatever the equation names is added to the whole layer. Whether such a layer would form, or last at a process's temperature, isn't tested here.", "the_layer_alone_in_rev-vdW-DF2": {"copies_by_their_bonds": {"Ta to 1 Al": 11, "Ta to 4 Al and 1 Ta": 6, "Ta to 5 Al": 6, "Ta to 2 Al": 2}, "contacts_of_bonding_length_between_copies": {"Ta–Ta": 77}, "it_rebuilds_the_face": "It moves atoms of the slab by up to about 1.1 Å."}, "known_errors": ["Against 9 binding energies of H, O and small molecules on Ru, Rh and Ir, derived from measurements, the mean absolute error was 0.33 eV (29% of the mean size) in rev-vdW-DF2, 0.49 (43%) in r²SCAN+rVV10, 0.33 (29%) in optB88-vdW and 0.29 (25%) in RPBE. In rev-vdW-DF2, all of them were too strong. RPBE's error is mostly that of NH₃ and two alkanes, which it binds too weakly or not at all. In rev-vdW-DF2, 7 differences between them of over 0.2 eV (0.61 on average) were 25% off, and 100% had the right sign. So rev-vdW-DF2 missed our pass mark (0.2 eV and 25%, with differences under 50% off and 85% right in sign). Trends between faces are barely tested. No measured case had a halogen, a precursor or a large ligand, or was on Mo or a compound.", "In all 26 whole reactions that were checked against tabulated enthalpies (of metal halides, carbonyls and RuO₄), all four methods put the way from the gaseous precursor to the film too far uphill, by a mean 1.6 to 1.9 eV a molecule (47% to 57% of the mean size). Their spread doesn't show this error, and how it's shared among the steps is unknown.", "That check is of clean faces. Among spectators only two values were checked, water's binding among O on Ru and CO's barrier to burning among O on Rh (with 0.44 of a layer, against the measured 0.5), and the mean absolute error was 0.18 eV (20% of the mean size) in rev-vdW-DF2, 0.33 (37%) in r²SCAN+rVV10, 0.18 (21%) in optB88-vdW and 0.27 (30%) in RPBE. These are too few for a pass.", "A lower arrangement may exist. A fragment that is no step's reactant has seldom had such a start.", "Of 161 random states and tops on covered faces, a search twice as long from another seed found one lower by over 0.1 eV for 29 (18%), by 1.12 eV at most, and only a higher one for 25. It found one for 1 of the 2 that had none.", "In 14 random cases with no spin in the narrower cells, VASP's r²SCAN+rVV10 gave the saddles' heights over their two ends within 0.008 eV of this program's on average (1.0% of their mean size), and 0.04 eV at worst."], "search": "The learned potential PET-MAD relaxed 40 starts, and then 16 changes to the lowest. Another learned potential relaxed the lowest again, with more starts. DFT relaxed 5 of the proposed structures.", "reaction": "Al(solid) + CH4(g) → AlH(CH3)*", "its_energy_eV": {"covered": {"rev-vdW-DF2": -1.77, "r²SCAN+rVV10": -2.08, "optB88-vdW": -1.79, "RPBE": -1.18, "range": "0.90 eV, 53% of their mean size (0.31 eV without RPBE)", "signs": "agree"}, "clean": {"rev-vdW-DF2": 0.04, "r²SCAN+rVV10": 0.01, "optB88-vdW": -0.05, "RPBE": 0.38}}, "rise_from_the_clean_face_eV": {"rev-vdW-DF2": -1.81, "r²SCAN+rVV10": -2.09, "optB88-vdW": -1.75, "RPBE": -1.56, "range": "0.53 eV, 29% of their mean size (0.34 eV without RPBE)", "signs": "agree"}, "in_rev-vdW-DF2": {"bonded": "Al to 5 Ta; C to 1 Ta; H to 1 Ta (×2)", "bonded_on_the_clean_face": "Al to 3 Al and 1 Ta; H to 1 Al", "bonds_to_the_slab_Å": {"Al1–Ta(l)": [2.81, 2.81, 2.86, 2.88, 2.91], "C2–Ta(l)": [2.42], "H4–Ta(l)": [2.16], "H6–Ta(l)": [1.94]}, "own_bonds_Å": {"Al1–C2": 2.11, "C2–H3": 1.1, "C2–H4": 1.14, "C2–H5": 1.1, "Al1–H6": 1.8}, "bader_charge_e": -0.54, "bader_charges_e": {"Al1": 0.89, "C2": -0.74, "H3": 0.04, "H4": -0.05, "H5": 0.03, "H6": -0.7}, "work_function_eV": {"the_layer_alone": 4.11, "with_it": 4.03}, "wavenumbers_cm-1": "114 155 166 223 225 276 451 469 563 651 1042 1218 1272 1324 1410 2625 2937 3015", "structure_Å": "Al1 0.00 0.00 3.16; C2 1.36 1.20 4.24; H3 0.73 1.31 5.13; H4 1.67 2.29 4.09; H5 2.28 0.66 4.52; H6 -1.39 1.07 3.56; Ta(l) 0.18 -0.12 0.36; Ta(l) -1.66 1.91 1.83; Ta(l) 1.43 -2.21 1.92; Ta(l) -1.20 -2.33 1.96; Ta(l) 1.63 1.95 1.95"}, "doubts": ["Some of these results are doubtful; see the notes after them."], "notes_on_the_results": {"doubts": ["In rev-vdW-DF2 2 of 5 starts of AlH(CH3)* didn't stay as they were. The lowest of those became Al(CH3)* + H*, 0.10 eV below the given state, which may be short-lived."]}, "run_times": ["a search for a fragment's layers with the learned potential PET-MAD (114 atoms): 4,065 s on 16 vCPUs (AMD EPYC).", "anneals by molecular dynamics, and relaxations with a learned potential, and not DFT (109 atoms): 120 s on one shared H100.", "relaxations with a learned potential, and not DFT, 2 runs (109 to 115 atoms): 1 to 22 s each on one shared H100.", "rev-vdW-DF2 relaxation of a slab in our DFT code, 6 runs (109 to 115 atoms): 293 to 1,349 s each on 16 vCPUs (AMD EPYC, Intel Xeon).", "rev-vdW-DF2 single point on a slab in our DFT code, with a search for lower electronic states, 5 runs (109 to 115 atoms): 120 to 789 s each on 16 vCPUs (AMD EPYC, Intel Xeon).", "a search for a fragment's poses with the learned potential PET-MAD (115 atoms): 298 s on 16 vCPUs (AMD EPYC).", "r²SCAN+rVV10 single point on a slab in our DFT code, with a search for lower electronic states, 2 runs (109 to 115 atoms): 299 to 425 s each on 16 vCPUs (AMD EPYC).", "optB88-vdW single point on a slab in our DFT code, with a search for lower electronic states, 2 runs (109 to 115 atoms): 207 to 238 s each on 16 vCPUs (Intel Xeon).", "RPBE single point on a slab in our DFT code, with a search for lower electronic states, 2 runs (109 to 115 atoms): 132 to 157 s each on 16 vCPUs (Intel Xeon).", "rev-vdW-DF2 force constants of an adsorbate by finite differences in our DFT code (115 atoms): 970 s on 16 vCPUs (AMD EPYC)."]}